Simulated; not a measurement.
{"formula": "AlGeP", "space_group": "P3m1", "property": "self-trapping of a carrier as a small polaron", "of": {"carrier": "electron"}, "method": {"name": "r²SCAN supercell at one k-point, searched from several distortions in PBEsol, with the carrier's self-interaction avoided by taking its energy from an orbital of the distorted, neutral cell and its forces from a run with a twentieth of it", "program": "VASP 6.6.1, with our DFT code for the permittivities", "known_error": "In 34 cases in oxides and halides, of which only three were free holes, it agreed with measurement on whether a carrier traps itself."}, "notes": ["A starting distortion around a single atom was calculated for Ge and Al, and for no other element.", "Only a few of the crystal's bonds and sites were distorted, so a trap elsewhere isn't ruled out."], "structure": {"cell": {"a": 3.92, "c": 9.641}, "sites": [["Al", "1a", 0, 0, 0], ["Al", "1b", "1/3", "2/3", 0.3268], ["Ge", "1a", 0, 0, 0.7411], ["Ge", "1c", "2/3", "1/3", 0.6521], ["P", "1b", "1/3", "2/3", 0.0816], ["P", "1c", "2/3", "1/3", 0.4067]], "relaxed_in": "r²SCAN", "starting_structure": "a calculated one from the Alexandria database"}, "values": {"trapping_energy_eV": 0.0}, "ground_state": {"method": "r²SCAN", "program": "our DFT code", "energy_above_hull_meV_per_atom": 63, "magnetic_order": "none"}, "notes_on_the_results": {"notes": ["The supercell has 54 atoms, and its images lie 11.8 Å apart. In that cell, at one mean-value k-point, away from Γ, VASP relaxed six starting distortions with PBEsol, in which none bound the electron, and then the likeliest of them with r²SCAN. In r²SCAN, at that k-point, the undistorted cell's lowest empty orbital is 58% on Ge, 23% on P and 20% on Al, counting only what lies within spheres about the atoms, which would miss much of it if it is s-like.", "No self-trapped electron was found. From the likeliest starting structure it spread too far to count as localised in both functionals, even when the forces that it exerts on the atoms were artificially increased. So the trapping energy is given as 0. A large polaron, wider than the cell, isn't ruled out.", "The remaining notes are on the crystal's structure and ground state.", "At its size, the gap in r²SCAN is typically 20 to 40% too narrow, by our tests, and can be under half the real one."]}, "run_times": {"this_property": ["Our DFT code, r²SCAN single point (6 atoms, 72 k-points): 6 s on 4 vCPUs (AMD EPYC).", "Our DFT code, r²SCAN DFPT Γ-point phonons, permittivity and Born charges with their ground state (6 atoms, 243 k-points, 1,125-point k-mesh for the density and further k-points of its own for the field's response): 39 s on 16 vCPUs (AMD EPYC)."]}}